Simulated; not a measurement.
{"material": "amorphous Lu₀.₆Ta₀.₄O₁.₁₆N₀.₅ on GaN", "family": "amorphous insulators on GaN and silicon carbide", "design": {"channel": "GaN", "host": "Lu", "guest": "Ta", "share": 0.4, "nitrogen": 0.3}, "what": "one periodic stack of amorphous Lu₀.₆Ta₀.₄O₁.₁₆N₀.₅ and GaN(0001), with two interfaces", "formula": "Ga120Lu24Ta16H18N142O52", "method": "Quenched from the melt with the learned potential PET-MAD, and partly relaxed in r²SCAN with the channel's inner planes held. The barriers use this stack's line-up, HSE06 edges for the channel, and dielectric-dependent PBE0 edges for the vibrating glass. The channel is two mirrored halves, whose backs are capped with hydrogen and face each other across a gap.", "check_against_measurements": {"summary": "Barriers for holes were compared with 18 photoemission values from three groups, mostly of simple oxides on GaN. A change of insulator within one group's values was 0.63 eV off, against 1.03 eV for predicting no change, but among the metal oxides alone it was hardly better than predicting no change. Barriers for electrons failed the same check (1.6 eV off, no better than no change), and oxynitrides, the interface's own dipole and the other properties are unchecked.", "properties": {"barrier for holes": {"bar": "missed, with an error in a change of 0.63 eV, where 0.5 was allowed and predicting no change gives 1.03", "least_change_taken_as_resolved": "0.65 eV"}}, "failed": {"barrier for electrons": "an error in a change of 1.63 eV, against a bar of 0.50 and 1.60 for predicting no change"}}, "known_limit": "Against 12 measured cases on GaN and SiC, ten of this method's conduction edges were within about 0.8 eV, as often high as low. MgO's was about 3 eV too low, and that of an oxide of Al and Ti 1.5 eV too high. So a change in the barrier for electrons between insulators was no better than predicting none.", "caveats": ["By our own rule, a cell is partly crystallised if its cations' strongest Bragg peak is over half a perfect crystal's. Glassy ones have 0.15 to 0.4 of it, and some lie between.", "The hybrid's gaps of these glasses can miss those of real films by about 2 eV either way. Silica's is 9.9 eV against a measured 8.9 (Afanas'ev and Stesmans, 2000), and MgO's barriers on GaN are 2.3 eV for holes and 0.1 for electrons, against a measured 1.2 and 2.8 (Supardan and colleagues, 2019)."], "quench_ps": 13.8, "partly_crystallised": false, "strongest_bragg_peak_of_the_cations": 0.304, "barriers_ev": {"electrons": 0.882, "holes": 0.072}, "r2scan_gap_at_one_k_point_ev": 1.316, "largest_force_left_ev_angstrom": 0.122, "structure_from_learned_potential": {"lattice_angstrom": [[9.567, 5.524, 0.0], [-9.567, 5.524, 0.0], [0.0, 0.0, 45.145]], "sites_fractional": [["Ga", 0.0035, 0.5067, 0.6216], ["Ga", 0.1726, 0.8446, 0.619], ["Ga", 0.9967, 0.0037, 0.6231], ["Ga", 0.1756, 0.3436, 0.6254], ["Ga", 0.3335, 0.6736, 0.6225], ["Ga", 0.3367, 0.1817, 0.6235], ["Ga", 0.5137, 0.5113, 0.6254], ["Ga", 0.6718, 0.8448, 0.6242], ["Ga", 0.5013, 0.0063, 0.613], ["Ga", 0.6663, 0.3365, 0.6227], ["Ga", 0.8363, 0.6714, 0.6122], ["Ga", 0.8381, 0.1714, 0.6237], ["N", 0.1689, 0.6741, 0.6068], ["N", 0.3378, 0.0129, 0.6062], ["N", 0.1631, 0.1718, 0.6084], ["N", 0.343, 0.5089, 0.6094], ["N", 0.5032, 0.8383, 0.6078], ["N", 0.5062, 0.344, 0.6075], ["N", 0.6716, 0.6787, 0.6071], ["N", 0.8341, 0.0062, 0.6074], ["N", 0.672, 0.1728, 0.6075], ["N", 0.8335, 0.5015, 0.6072], ["N", 0.0033, 0.8407, 0.6062], ["N", 0.004, 0.3389, 0.6089], ["Ga", 0.1671, 0.6669, 0.5638], ["Ga", 0.3327, 0.0025, 0.5627], ["Ga", 0.166, 0.168, 0.5651], ["Ga", 0.3343, 0.4999, 0.5654], ["Ga", 0.5004, 0.8316, 0.5635], ["Ga", 0.5004, 0.3348, 0.5647], ["Ga", 0.664, 0.6673, 0.5634], ["Ga", 0.8335, 0.0007, 0.5645], ["Ga", 0.67, 0.1695, 0.5633], ["Ga", 0.8333, 0.4978, 0.563], ["Ga", 0.002, 0.8366, 0.5625], ["Ga", 0.0015, 0.3333, 0.5651], ["N", 0.0, 0.5, 0.5498], ["N", 0.1667, 0.8333, 0.5498], ["N", 0.0, 0.0, 0.5498], ["N", 0.1667, 0.3333, 0.5498], ["N", 0.3333, 0.6667, 0.5498], ["N", 0.3333, 0.1667, 0.5498], ["N", 0.5, 0.5, 0.5498], ["N", 0.6667, 0.8333, 0.5498], ["N", 0.5, 0.0, 0.5498], ["N", 0.6667, 0.3333, 0.5498], ["N", 0.8333, 0.6667, 0.5498], ["N", 0.8333, 0.1667, 0.5498], ["Ga", 0.0, 0.5, 0.5064], ["Ga", 0.1667, 0.8333, 0.5064], ["Ga", 0.0, 0.0, 0.5064], ["Ga", 0.1667, 0.3333, 0.5064], ["Ga", 0.3333, 0.6667, 0.5064], ["Ga", 0.3333, 0.1667, 0.5064], ["Ga", 0.5, 0.5, 0.5064], ["Ga", 0.6667, 0.8333, 0.5064], ["Ga", 0.5, 0.0, 0.5064], ["Ga", 0.6667, 0.3333, 0.5064], ["Ga", 0.8333, 0.6667, 0.5064], ["Ga", 0.8333, 0.1667, 0.5064], ["N", 0.1667, 0.6667, 0.4923], ["N", 0.3333, 1.0, 0.4923], ["N", 0.1667, 0.1667, 0.4923], ["N", 0.3333, 0.5, 0.4923], ["N", 0.5, 0.8333, 0.4923], ["N", 0.5, 0.3333, 0.4923], ["N", 0.6667, 0.6667, 0.4923], ["N", 0.8333, 1.0, 0.4923], ["N", 0.6667, 0.1667, 0.4923], ["N", 0.8333, 0.5, 0.4923], ["N", 0.0, 0.8333, 0.4923], ["N", 1.0, 0.3333, 0.4923], ["Ga", 0.1667, 0.6667, 0.4489], ["Ga", 0.3333, 1.0, 0.4489], ["Ga", 0.1667, 0.1667, 0.4489], ["Ga", 0.3333, 0.5, 0.4489], ["Ga", 0.5, 0.8333, 0.4489], ["Ga", 0.5, 0.3333, 0.4489], ["Ga", 0.6667, 0.6667, 0.4489], ["Ga", 0.8333, 1.0, 0.4489], ["Ga", 0.6667, 0.1667, 0.4489], ["Ga", 0.8333, 0.5, 0.4489], ["Ga", 0.0, 0.8333, 0.4489], ["Ga", 1.0, 0.3333, 0.4489], ["N", 0.0, 0.5, 0.4347], ["N", 0.1667, 0.8333, 0.4347], ["N", 0.0, 0.0, 0.4347], ["N", 0.1667, 0.3333, 0.4347], ["N", 0.3333, 0.6667, 0.4347], ["N", 0.3333, 0.1667, 0.4347], ["N", 0.5, 0.5, 0.4347], ["N", 0.6667, 0.8333, 0.4347], ["N", 0.5, 0.0, 0.4347], ["N", 0.6667, 0.3333, 0.4347], ["N", 0.8333, 0.6667, 0.4347], ["N", 0.8333, 0.1667, 0.4347], ["Ga", 0.0, 0.5, 0.3914], ["Ga", 0.1667, 0.8333, 0.3914], ["Ga", 0.0, 0.0, 0.3914], ["Ga", 0.1667, 0.3333, 0.3914], ["Ga", 0.3333, 0.6667, 0.3914], ["Ga", 0.3333, 0.1667, 0.3914], ["Ga", 0.5, 0.5, 0.3914], ["Ga", 0.6667, 0.8333, 0.3914], ["Ga", 0.5, 0.0, 0.3914], ["Ga", 0.6667, 0.3333, 0.3914], ["Ga", 0.8333, 0.6667, 0.3914], ["Ga", 0.8333, 0.1667, 0.3914], ["N", 0.1667, 0.6667, 0.3772], ["N", 0.3333, 1.0, 0.3772], ["N", 0.1667, 0.1667, 0.3772], ["N", 0.3333, 0.5, 0.3772], ["N", 0.5, 0.8333, 0.3772], ["N", 0.5, 0.3333, 0.3772], ["N", 0.6667, 0.6667, 0.3772], ["N", 0.8333, 1.0, 0.3772], ["N", 0.6667, 0.1667, 0.3772], ["N", 0.8333, 0.5, 0.3772], ["N", 0.0, 0.8333, 0.3772], ["N", 1.0, 0.3333, 0.3772], ["H", 0.3333, 1.0, 0.3546], ["H", 0.1667, 0.1667, 0.3546], ["H", 0.3333, 0.5, 0.3546], ["H", 0.5, 0.8333, 0.3546], ["H", 0.6667, 0.6667, 0.3546], ["H", 0.6667, 0.1667, 0.3546], ["H", 0.8333, 0.5, 0.3546], ["H", 0.0, 0.8333, 0.3546], ["H", 1.0, 0.3333, 0.3546], ["Ga", 0.9998, 0.4989, 0.9997], ["Ga", 0.1657, 0.8295, 0.9985], ["Ga", 0.999, 0.9996, 0.0017], ["Ga", 0.1673, 0.3343, 0.0013], ["Ga", 0.3301, 0.6654, 0.0007], ["Ga", 0.3342, 0.1683, 0.0022], ["Ga", 0.5075, 0.5001, 0.9985], ["Ga", 0.6702, 0.8348, 0.0023], ["Ga", 0.5007, 0.0013, 0.0038], ["Ga", 0.6688, 0.3363, 0.0005], ["Ga", 0.8371, 0.6717, 0.999], ["Ga", 0.836, 0.1685, 0.0007], ["N", 0.1643, 0.6651, 0.0147], ["N", 0.33, 0.9968, 0.0144], ["N", 0.1657, 0.1673, 0.0147], ["N", 0.3381, 0.5008, 0.0133], ["N", 0.5004, 0.8321, 0.0146], ["N", 0.502, 0.3347, 0.0151], ["N", 0.6698, 0.6674, 0.0141], ["N", 0.8355, 0.003, 0.0157], ["N", 0.669, 0.1691, 0.0146], ["N", 0.8356, 0.5041, 0.0136], ["N", 0.0031, 0.834, 0.014], ["N", 0.0014, 0.3349, 0.0149], ["Ga", 0.1661, 0.6666, 0.0576], ["Ga", 0.3317, 0.9988, 0.0578], ["Ga", 0.1664, 0.1668, 0.0579], ["Ga", 0.3346, 0.5001, 0.0571], ["Ga", 0.5, 0.8325, 0.0581], ["Ga", 0.5007, 0.3342, 0.0578], ["Ga", 0.6672, 0.666, 0.0574], ["Ga", 0.834, 0.0008, 0.0583], ["Ga", 0.6677, 0.1678, 0.058], ["Ga", 0.834, 0.501, 0.0571], ["Ga", 0.0005, 0.8328, 0.0574], ["Ga", 0.0003, 0.3339, 0.0578], ["N", 0.0, 0.5, 0.0717], ["N", 0.1667, 0.8333, 0.0717], ["N", 0.0, 0.0, 0.0717], ["N", 0.1667, 0.3333, 0.0717], ["N", 0.3333, 0.6667, 0.0717], ["N", 0.3333, 0.1667, 0.0717], ["N", 0.5, 0.5, 0.0717], ["N", 0.6667, 0.8333, 0.0717], ["N", 0.5, 0.0, 0.0717], ["N", 0.6667, 0.3333, 0.0717], ["N", 0.8333, 0.6667, 0.0717], ["N", 0.8333, 0.1667, 0.0717], ["Ga", 0.0, 0.5, 0.1151], ["Ga", 0.1667, 0.8333, 0.1151], ["Ga", 0.0, 0.0, 0.1151], ["Ga", 0.1667, 0.3333, 0.1151], ["Ga", 0.3333, 0.6667, 0.1151], ["Ga", 0.3333, 0.1667, 0.1151], ["Ga", 0.5, 0.5, 0.1151], ["Ga", 0.6667, 0.8333, 0.1151], ["Ga", 0.5, 0.0, 0.1151], ["Ga", 0.6667, 0.3333, 0.1151], ["Ga", 0.8333, 0.6667, 0.1151], ["Ga", 0.8333, 0.1667, 0.1151], ["N", 0.1667, 0.6667, 0.1292], ["N", 0.3333, 1.0, 0.1292], ["N", 0.1667, 0.1667, 0.1292], ["N", 0.3333, 0.5, 0.1292], ["N", 0.5, 0.8333, 0.1292], ["N", 0.5, 0.3333, 0.1292], ["N", 0.6667, 0.6667, 0.1292], ["N", 0.8333, 1.0, 0.1292], ["N", 0.6667, 0.1667, 0.1292], ["N", 0.8333, 0.5, 0.1292], ["N", 0.0, 0.8333, 0.1292], ["N", 1.0, 0.3333, 0.1292], ["Ga", 0.1667, 0.6667, 0.1726], ["Ga", 0.3333, 1.0, 0.1726], ["Ga", 0.1667, 0.1667, 0.1726], ["Ga", 0.3333, 0.5, 0.1726], ["Ga", 0.5, 0.8333, 0.1726], ["Ga", 0.5, 0.3333, 0.1726], ["Ga", 0.6667, 0.6667, 0.1726], ["Ga", 0.8333, 1.0, 0.1726], ["Ga", 0.6667, 0.1667, 0.1726], ["Ga", 0.8333, 0.5, 0.1726], ["Ga", 0.0, 0.8333, 0.1726], ["Ga", 1.0, 0.3333, 0.1726], ["N", 0.0, 0.5, 0.1868], ["N", 0.1667, 0.8333, 0.1868], ["N", 0.0, 0.0, 0.1868], ["N", 0.1667, 0.3333, 0.1868], ["N", 0.3333, 0.6667, 0.1868], ["N", 0.3333, 0.1667, 0.1868], ["N", 0.5, 0.5, 0.1868], ["N", 0.6667, 0.8333, 0.1868], ["N", 0.5, 0.0, 0.1868], ["N", 0.6667, 0.3333, 0.1868], ["N", 0.8333, 0.6667, 0.1868], ["N", 0.8333, 0.1667, 0.1868], ["Ga", 0.0, 0.5, 0.2301], ["Ga", 0.1667, 0.8333, 0.2301], ["Ga", 0.0, 0.0, 0.2301], ["Ga", 0.1667, 0.3333, 0.2301], ["Ga", 0.3333, 0.6667, 0.2301], ["Ga", 0.3333, 0.1667, 0.2301], ["Ga", 0.5, 0.5, 0.2301], ["Ga", 0.6667, 0.8333, 0.2301], ["Ga", 0.5, 0.0, 0.2301], ["Ga", 0.6667, 0.3333, 0.2301], ["Ga", 0.8333, 0.6667, 0.2301], ["Ga", 0.8333, 0.1667, 0.2301], ["N", 0.1667, 0.6667, 0.2443], ["N", 0.3333, 1.0, 0.2443], ["N", 0.1667, 0.1667, 0.2443], ["N", 0.3333, 0.5, 0.2443], ["N", 0.5, 0.8333, 0.2443], ["N", 0.5, 0.3333, 0.2443], ["N", 0.6667, 0.6667, 0.2443], ["N", 0.8333, 1.0, 0.2443], ["N", 0.6667, 0.1667, 0.2443], ["N", 0.8333, 0.5, 0.2443], ["N", 0.0, 0.8333, 0.2443], ["N", 1.0, 0.3333, 0.2443], ["H", 0.3333, 1.0, 0.2669], ["H", 0.1667, 0.1667, 0.2669], ["H", 0.3333, 0.5, 0.2669], ["H", 0.5, 0.8333, 0.2669], ["H", 0.6667, 0.6667, 0.2669], ["H", 0.6667, 0.1667, 0.2669], ["H", 0.8333, 0.5, 0.2669], ["H", 0.0, 0.8333, 0.2669], ["H", 1.0, 0.3333, 0.2669], ["Ta", 0.9908, 0.3218, 0.9351], ["Ta", 0.5827, 0.6139, 0.8685], ["O", 0.6581, 0.3129, 0.6632], ["O", 0.3197, 0.7113, 0.7933], ["Ta", 0.7086, 0.9986, 0.9349], ["O", 0.0851, 0.5418, 0.7166], ["O", 0.725, 0.5818, 0.8506], ["O", 0.1215, 0.3976, 0.7611], ["Lu", 0.5018, 0.183, 0.9351], ["Lu", 0.0096, 0.3586, 0.6889], ["Ta", 0.66, 0.206, 0.8735], ["O", 0.6626, 0.3443, 0.96], ["Ta", 0.0737, 0.8417, 0.7442], ["Lu", 0.0765, 0.3283, 0.8046], ["Lu", 0.2342, 0.6229, 0.7509], ["N", 0.937, 0.598, 0.9019], ["N", 0.7217, 0.0672, 0.8568], ["O", 0.6161, 0.0886, 0.9108], ["Ta", 0.8583, 0.024, 0.6902], ["O", 0.6731, 0.4719, 0.7296], ["O", 0.5946, 0.6442, 0.765], ["O", 0.4969, 0.0005, 0.9618], ["N", 0.3919, 0.412, 0.7221], ["O", 0.1511, 0.188, 0.7936], ["Lu", 0.6157, 0.8289, 0.7428], ["O", 0.2616, 0.4983, 0.8294], ["N", 0.8467, 0.1741, 0.9584], ["N", 0.8386, 0.9923, 0.9105], ["O", 0.0133, 0.1698, 0.7128], ["N", 0.4078, 0.5179, 0.8927], ["O", 0.3238, 0.1341, 0.9047], ["O", 0.8366, 0.4079, 0.7826], ["Lu", 0.1588, 0.7057, 0.6843], ["O", 0.1905, 0.3923, 0.6658], ["O", 0.1615, 0.8008, 0.9568], ["N", 0.9641, 0.9667, 0.6653], ["N", 0.3275, 0.206, 0.6634], ["N", 0.0419, 0.917, 0.9039], ["N", 0.9943, 0.483, 0.957], ["Lu", 0.6658, 0.1672, 0.6926], ["O", 0.3704, 0.434, 0.7835], ["Ta", 0.5209, 0.4567, 0.7533], ["Lu", 0.3762, 0.2865, 0.8113], ["Lu", 0.9631, 0.1159, 0.8728], ["N", 0.9699, 0.7333, 0.7111], ["N", 0.8941, 0.9443, 0.8386], ["O", 0.6041, 0.4204, 0.7986], ["Ta", 0.3847, 0.0578, 0.7497], ["N", 0.7972, 0.3737, 0.8483], ["O", 0.5236, 0.5079, 0.9575], ["Ta", 0.8856, 0.8544, 0.9286], ["Ta", 0.7498, 0.9732, 0.823], ["N", 0.4683, 0.0753, 0.8613], ["O", 0.4161, 0.6909, 0.7247], ["Lu", 0.387, 0.5603, 0.686], ["O", 0.4777, 0.1465, 0.7138], ["O", 0.6286, 0.8731, 0.7904], ["O", 0.0663, 0.6796, 0.7656], ["Lu", 0.7802, 0.7228, 0.6828], ["Ta", 0.7808, 0.484, 0.8155], ["Lu", 0.4621, 0.6422, 0.8048], ["Ta", 0.2746, 0.9806, 0.8781], ["O", 0.1321, 0.5147, 0.9071], ["N", 0.1515, 0.9047, 0.8449], ["O", 0.0028, 0.5216, 0.6619], ["N", 0.3123, 0.6647, 0.9588], ["O", 0.1842, 0.0467, 0.7312], ["N", 0.8329, 0.1603, 0.6663], ["O", 0.3284, 0.6953, 0.6629], ["Lu", 0.3568, 0.5139, 0.938], ["O", 0.6222, 0.3276, 0.8993], ["O", 0.7098, 0.868, 0.9623], ["N", 0.566, 0.5493, 0.6666], ["N", 0.0446, 0.3339, 0.856], ["O", 0.1827, 0.8735, 0.659], ["O", 0.7831, 0.8514, 0.7162], ["Lu", 0.506, 0.344, 0.6876], ["O", 0.0915, 0.6175, 0.8483], ["O", 0.8198, 0.3125, 0.7213], ["O", 0.9557, 0.8704, 0.769], ["O", 0.1107, 0.2609, 0.907], ["Lu", 0.17, 0.1322, 0.9328], ["N", 0.2897, 0.8339, 0.9006], ["Ta", 0.0822, 0.6378, 0.9292], ["O", 0.7347, 0.6969, 0.9022], ["Lu", 0.1655, 0.757, 0.8096], ["O", 0.8483, 0.6934, 0.9571], ["O", 0.0003, 0.9865, 0.9605], ["O", 0.687, 0.8543, 0.665], ["Lu", 0.1958, 0.2547, 0.7455], ["O", 0.4583, 0.4633, 0.8416], ["Lu", 0.8898, 0.5205, 0.7367], ["Ta", 0.3884, 0.8344, 0.9375], ["O", 0.164, 0.3349, 0.9592], ["O", 0.8699, 0.297, 0.9021], ["Lu", 0.1715, 0.0283, 0.6832], ["O", 0.707, 0.0389, 0.7241], ["N", 0.5317, 0.8232, 0.9179], ["O", 0.4015, 0.2337, 0.7647], ["O", 0.3353, 0.1714, 0.9619], ["Lu", 0.9376, 0.7509, 0.8642], ["Lu", 0.7585, 0.1879, 0.7619], ["Lu", 0.5119, 0.8875, 0.8738], ["O", 0.2345, 0.9571, 0.7833], ["Lu", 0.0609, 0.9777, 0.8071], ["O", 0.5398, 0.0764, 0.7693], ["Lu", 0.7221, 0.5124, 0.9288], ["Ta", 0.2571, 0.4003, 0.8639], ["N", 0.5783, 0.7616, 0.8479], ["Ta", 0.9837, 0.4593, 0.8702], ["O", 0.2727, 0.8675, 0.7306], ["O", 0.8597, 0.143, 0.7984], ["O", 0.9278, 0.6711, 0.8155], ["O", 0.224, 0.2235, 0.8522]]}, "structure_after_r2scan": {"lattice_angstrom": [[9.567, 5.524, 0.0], [-9.567, 5.524, 0.0], [0.0, 0.0, 45.145]], "sites_fractional": [["Ga", 0.0038, 0.502, 0.6227], ["Ga", 0.1706, 0.8369, 0.6198], ["Ga", 0.994, 0.9948, 0.622], ["Ga", 0.1761, 0.3396, 0.624], ["Ga", 0.3342, 0.6686, 0.6218], ["Ga", 0.3316, 0.1712, 0.6228], ["Ga", 0.5158, 0.5074, 0.6246], ["Ga", 0.6698, 0.8429, 0.6236], ["Ga", 0.5012, 0.002, 0.6134], ["Ga", 0.6665, 0.3311, 0.6222], ["Ga", 0.836, 0.6713, 0.6141], ["Ga", 0.8403, 0.167, 0.6235], ["N", 0.1683, 0.6685, 0.6068], ["N", 0.3359, 0.0051, 0.6062], ["N", 0.1612, 0.1666, 0.6078], ["N", 0.3441, 0.505, 0.6085], ["N", 0.5013, 0.8344, 0.6068], ["N", 0.5041, 0.3368, 0.6075], ["N", 0.6717, 0.6776, 0.607], ["N", 0.8338, 0.002, 0.6065], ["N", 0.6727, 0.168, 0.6071], ["N", 0.834, 0.5006, 0.6081], ["N", 0.0045, 0.8353, 0.6054], ["N", 0.0049, 0.3362, 0.6083], ["Ga", 0.1668, 0.6663, 0.5641], ["Ga", 0.3323, 0.0014, 0.5631], ["Ga", 0.1654, 0.1673, 0.5649], ["Ga", 0.3346, 0.4997, 0.5652], ["Ga", 0.5002, 0.8313, 0.5634], ["Ga", 0.5, 0.3341, 0.5648], ["Ga", 0.6648, 0.6676, 0.5637], ["Ga", 0.8335, 0.0004, 0.5643], ["Ga", 0.6699, 0.1686, 0.5635], ["Ga", 0.8338, 0.4985, 0.5638], ["Ga", 0.0018, 0.8355, 0.5627], ["Ga", 0.0014, 0.3332, 0.5652], ["N", 0.0, 0.5, 0.5498], ["N", 0.1667, 0.8333, 0.5498], ["N", 0.0, 0.0, 0.5498], ["N", 0.1667, 0.3333, 0.5498], ["N", 0.3333, 0.6667, 0.5498], ["N", 0.3333, 0.1667, 0.5498], ["N", 0.5, 0.5, 0.5498], ["N", 0.6667, 0.8333, 0.5498], ["N", 0.5, 0.0, 0.5498], ["N", 0.6667, 0.3333, 0.5498], ["N", 0.8333, 0.6667, 0.5498], ["N", 0.8333, 0.1667, 0.5498], ["Ga", 0.0, 0.5, 0.5064], ["Ga", 0.1667, 0.8333, 0.5064], ["Ga", 0.0, 0.0, 0.5064], ["Ga", 0.1667, 0.3333, 0.5064], ["Ga", 0.3333, 0.6667, 0.5064], ["Ga", 0.3333, 0.1667, 0.5064], ["Ga", 0.5, 0.5, 0.5064], ["Ga", 0.6667, 0.8333, 0.5064], ["Ga", 0.5, 0.0, 0.5064], ["Ga", 0.6667, 0.3333, 0.5064], ["Ga", 0.8333, 0.6667, 0.5064], ["Ga", 0.8333, 0.1667, 0.5064], ["N", 0.1667, 0.6667, 0.4923], ["N", 0.3333, 1.0, 0.4923], ["N", 0.1667, 0.1667, 0.4923], ["N", 0.3333, 0.5, 0.4923], ["N", 0.5, 0.8333, 0.4923], ["N", 0.5, 0.3333, 0.4923], ["N", 0.6667, 0.6667, 0.4923], ["N", 0.8333, 1.0, 0.4923], ["N", 0.6667, 0.1667, 0.4923], ["N", 0.8333, 0.5, 0.4923], ["N", 0.0, 0.8333, 0.4923], ["N", 1.0, 0.3333, 0.4923], ["Ga", 0.1667, 0.6667, 0.4489], ["Ga", 0.3333, 1.0, 0.4489], ["Ga", 0.1667, 0.1667, 0.4489], ["Ga", 0.3333, 0.5, 0.4489], ["Ga", 0.5, 0.8333, 0.4489], ["Ga", 0.5, 0.3333, 0.4489], ["Ga", 0.6667, 0.6667, 0.4489], ["Ga", 0.8333, 1.0, 0.4489], ["Ga", 0.6667, 0.1667, 0.4489], ["Ga", 0.8333, 0.5, 0.4489], ["Ga", 0.0, 0.8333, 0.4489], ["Ga", 1.0, 0.3333, 0.4489], ["N", 0.0, 0.5, 0.4347], ["N", 0.1667, 0.8333, 0.4347], ["N", 0.0, 0.0, 0.4347], ["N", 0.1667, 0.3333, 0.4347], ["N", 0.3333, 0.6667, 0.4347], ["N", 0.3333, 0.1667, 0.4347], ["N", 0.5, 0.5, 0.4347], ["N", 0.6667, 0.8333, 0.4347], ["N", 0.5, 0.0, 0.4347], ["N", 0.6667, 0.3333, 0.4347], ["N", 0.8333, 0.6667, 0.4347], ["N", 0.8333, 0.1667, 0.4347], ["Ga", 0.0, 0.5, 0.3914], ["Ga", 0.1667, 0.8333, 0.3914], ["Ga", 0.0, 0.0, 0.3914], ["Ga", 0.1667, 0.3333, 0.3914], ["Ga", 0.3333, 0.6667, 0.3914], ["Ga", 0.3333, 0.1667, 0.3914], ["Ga", 0.5, 0.5, 0.3914], ["Ga", 0.6667, 0.8333, 0.3914], ["Ga", 0.5, 0.0, 0.3914], ["Ga", 0.6667, 0.3333, 0.3914], ["Ga", 0.8333, 0.6667, 0.3914], ["Ga", 0.8333, 0.1667, 0.3914], ["N", 0.1667, 0.6667, 0.3772], ["N", 0.3333, 1.0, 0.3772], ["N", 0.1667, 0.1667, 0.3772], ["N", 0.3333, 0.5, 0.3772], ["N", 0.5, 0.8333, 0.3772], ["N", 0.5, 0.3333, 0.3772], ["N", 0.6667, 0.6667, 0.3772], ["N", 0.8333, 1.0, 0.3772], ["N", 0.6667, 0.1667, 0.3772], ["N", 0.8333, 0.5, 0.3772], ["N", 0.0, 0.8333, 0.3772], ["N", 1.0, 0.3333, 0.3772], ["H", 0.3333, 1.0, 0.3546], ["H", 0.1667, 0.1667, 0.3546], ["H", 0.3333, 0.5, 0.3546], ["H", 0.5, 0.8333, 0.3546], ["H", 0.6667, 0.6667, 0.3546], ["H", 0.6667, 0.1667, 0.3546], ["H", 0.8333, 0.5, 0.3546], ["H", 0.0, 0.8333, 0.3546], ["H", 1.0, 0.3333, 0.3546], ["Ga", 0.9925, 0.4937, 0.9989], ["Ga", 0.161, 0.8263, 0.9975], ["Ga", 0.9941, 0.9946, 0.001], ["Ga", 0.1664, 0.3353, 0.0011], ["Ga", 0.3221, 0.6609, 0.9996], ["Ga", 0.3324, 0.1647, 0.0011], ["Ga", 0.4994, 0.4975, 0.999], ["Ga", 0.6663, 0.8285, 0.0036], ["Ga", 0.4983, 0.9983, 0.0036], ["Ga", 0.6634, 0.3331, 0.0002], ["Ga", 0.8316, 0.6654, 0.9987], ["Ga", 0.8329, 0.1645, 0.0012], ["N", 0.1577, 0.6616, 0.0142], ["N", 0.3272, 0.9926, 0.0141], ["N", 0.1629, 0.1646, 0.0135], ["N", 0.3331, 0.501, 0.0143], ["N", 0.4953, 0.8275, 0.0142], ["N", 0.4972, 0.3311, 0.0149], ["N", 0.6667, 0.6623, 0.0148], ["N", 0.8322, 0.9988, 0.016], ["N", 0.666, 0.1665, 0.0146], ["N", 0.8304, 0.4992, 0.0138], ["N", 0.9991, 0.8299, 0.0137], ["N", 0.9978, 0.3323, 0.0148], ["Ga", 0.1651, 0.6662, 0.0571], ["Ga", 0.3312, 0.9983, 0.0575], ["Ga", 0.1661, 0.1666, 0.0572], ["Ga", 0.3339, 0.5007, 0.0573], ["Ga", 0.4988, 0.8316, 0.0578], ["Ga", 0.5, 0.3337, 0.0575], ["Ga", 0.667, 0.665, 0.0576], ["Ga", 0.834, 0.0006, 0.0584], ["Ga", 0.6673, 0.1677, 0.0578], ["Ga", 0.8334, 0.5004, 0.057], ["Ga", 0.0001, 0.8322, 0.057], ["Ga", 1.0, 0.334, 0.0576], ["N", 0.0, 0.5, 0.0717], ["N", 0.1667, 0.8333, 0.0717], ["N", 0.0, 0.0, 0.0717], ["N", 0.1667, 0.3333, 0.0717], ["N", 0.3333, 0.6667, 0.0717], ["N", 0.3333, 0.1667, 0.0717], ["N", 0.5, 0.5, 0.0717], ["N", 0.6667, 0.8333, 0.0717], ["N", 0.5, 0.0, 0.0717], ["N", 0.6667, 0.3333, 0.0717], ["N", 0.8333, 0.6667, 0.0717], ["N", 0.8333, 0.1667, 0.0717], ["Ga", 0.0, 0.5, 0.1151], ["Ga", 0.1667, 0.8333, 0.1151], ["Ga", 0.0, 0.0, 0.1151], ["Ga", 0.1667, 0.3333, 0.1151], ["Ga", 0.3333, 0.6667, 0.1151], ["Ga", 0.3333, 0.1667, 0.1151], ["Ga", 0.5, 0.5, 0.1151], ["Ga", 0.6667, 0.8333, 0.1151], ["Ga", 0.5, 0.0, 0.1151], ["Ga", 0.6667, 0.3333, 0.1151], ["Ga", 0.8333, 0.6667, 0.1151], ["Ga", 0.8333, 0.1667, 0.1151], ["N", 0.1667, 0.6667, 0.1292], ["N", 0.3333, 1.0, 0.1292], ["N", 0.1667, 0.1667, 0.1292], ["N", 0.3333, 0.5, 0.1292], ["N", 0.5, 0.8333, 0.1292], ["N", 0.5, 0.3333, 0.1292], ["N", 0.6667, 0.6667, 0.1292], ["N", 0.8333, 1.0, 0.1292], ["N", 0.6667, 0.1667, 0.1292], ["N", 0.8333, 0.5, 0.1292], ["N", 0.0, 0.8333, 0.1292], ["N", 1.0, 0.3333, 0.1292], ["Ga", 0.1667, 0.6667, 0.1726], ["Ga", 0.3333, 1.0, 0.1726], ["Ga", 0.1667, 0.1667, 0.1726], ["Ga", 0.3333, 0.5, 0.1726], ["Ga", 0.5, 0.8333, 0.1726], ["Ga", 0.5, 0.3333, 0.1726], ["Ga", 0.6667, 0.6667, 0.1726], ["Ga", 0.8333, 1.0, 0.1726], ["Ga", 0.6667, 0.1667, 0.1726], ["Ga", 0.8333, 0.5, 0.1726], ["Ga", 0.0, 0.8333, 0.1726], ["Ga", 1.0, 0.3333, 0.1726], ["N", 0.0, 0.5, 0.1868], ["N", 0.1667, 0.8333, 0.1868], ["N", 0.0, 0.0, 0.1868], ["N", 0.1667, 0.3333, 0.1868], ["N", 0.3333, 0.6667, 0.1868], ["N", 0.3333, 0.1667, 0.1868], ["N", 0.5, 0.5, 0.1868], ["N", 0.6667, 0.8333, 0.1868], ["N", 0.5, 0.0, 0.1868], ["N", 0.6667, 0.3333, 0.1868], ["N", 0.8333, 0.6667, 0.1868], ["N", 0.8333, 0.1667, 0.1868], ["Ga", 0.0, 0.5, 0.2301], ["Ga", 0.1667, 0.8333, 0.2301], ["Ga", 0.0, 0.0, 0.2301], ["Ga", 0.1667, 0.3333, 0.2301], ["Ga", 0.3333, 0.6667, 0.2301], ["Ga", 0.3333, 0.1667, 0.2301], ["Ga", 0.5, 0.5, 0.2301], ["Ga", 0.6667, 0.8333, 0.2301], ["Ga", 0.5, 0.0, 0.2301], ["Ga", 0.6667, 0.3333, 0.2301], ["Ga", 0.8333, 0.6667, 0.2301], ["Ga", 0.8333, 0.1667, 0.2301], ["N", 0.1667, 0.6667, 0.2443], ["N", 0.3333, 1.0, 0.2443], ["N", 0.1667, 0.1667, 0.2443], ["N", 0.3333, 0.5, 0.2443], ["N", 0.5, 0.8333, 0.2443], ["N", 0.5, 0.3333, 0.2443], ["N", 0.6667, 0.6667, 0.2443], ["N", 0.8333, 1.0, 0.2443], ["N", 0.6667, 0.1667, 0.2443], ["N", 0.8333, 0.5, 0.2443], ["N", 0.0, 0.8333, 0.2443], ["N", 1.0, 0.3333, 0.2443], ["H", 0.3333, 1.0, 0.2669], ["H", 0.1667, 0.1667, 0.2669], ["H", 0.3333, 0.5, 0.2669], ["H", 0.5, 0.8333, 0.2669], ["H", 0.6667, 0.6667, 0.2669], ["H", 0.6667, 0.1667, 0.2669], ["H", 0.8333, 0.5, 0.2669], ["H", 0.0, 0.8333, 0.2669], ["H", 1.0, 0.3333, 0.2669], ["Ta", 0.9964, 0.3038, 0.936], ["Ta", 0.5923, 0.5893, 0.8681], ["O", 0.6564, 0.2969, 0.662], ["O", 0.3371, 0.6896, 0.7925], ["Ta", 0.6996, 0.9862, 0.9383], ["O", 0.0966, 0.5224, 0.7169], ["O", 0.7413, 0.5649, 0.8497], ["O", 0.1149, 0.3596, 0.7606], ["Lu", 0.5063, 0.1748, 0.9335], ["Lu", 0.0212, 0.3375, 0.6893], ["Ta", 0.6826, 0.1927, 0.8721], ["O", 0.6573, 0.335, 0.9597], ["Ta", 0.091, 0.826, 0.7459], ["Lu", 0.0723, 0.2953, 0.8047], ["Lu", 0.2404, 0.5845, 0.7522], ["N", 0.9688, 0.5924, 0.8984], ["N", 0.7386, 0.051, 0.8564], ["O", 0.6108, 0.0624, 0.9098], ["Ta", 0.843, 0.9916, 0.6866], ["O", 0.6962, 0.483, 0.7252], ["O", 0.5984, 0.6275, 0.7612], ["O", 0.5082, 0.9977, 0.9614], ["N", 0.3965, 0.3917, 0.7202], ["O", 0.1635, 0.1701, 0.7922], ["Lu", 0.6112, 0.8162, 0.7427], ["O", 0.2704, 0.4586, 0.8245], ["N", 0.8447, 0.1585, 0.959], ["N", 0.7946, 0.9514, 0.9095], ["O", 0.0229, 0.1372, 0.7087], ["N", 0.4101, 0.4869, 0.8896], ["O", 0.3274, 0.1137, 0.9029], ["O", 0.8531, 0.3892, 0.7825], ["Lu", 0.173, 0.6957, 0.6862], ["O", 0.2014, 0.3841, 0.6642], ["O", 0.1554, 0.8028, 0.9551], ["N", 0.945, 0.9307, 0.662], ["N", 0.3129, 0.1724, 0.6628], ["N", 0.0097, 0.9036, 0.9029], ["N", 0.971, 0.4724, 0.9561], ["Lu", 0.6775, 0.1568, 0.6914], ["O", 0.387, 0.4168, 0.7805], ["Ta", 0.5302, 0.4399, 0.7507], ["Lu", 0.398, 0.2705, 0.8084], ["Lu", 0.9516, 0.0786, 0.8768], ["N", 0.9852, 0.7168, 0.713], ["N", 0.9079, 0.9249, 0.8387], ["O", 0.6273, 0.4109, 0.7963], ["Ta", 0.3976, 0.0393, 0.7479], ["N", 0.8222, 0.3566, 0.8476], ["O", 0.4989, 0.5037, 0.9594], ["Ta", 0.8584, 0.8291, 0.9294], ["Ta", 0.7589, 0.9461, 0.8234], ["N", 0.4943, 0.0679, 0.8565], ["O", 0.4159, 0.6749, 0.7238], ["Lu", 0.3949, 0.55, 0.6851], ["O", 0.4899, 0.1356, 0.7123], ["O", 0.6401, 0.8456, 0.7908], ["O", 0.0894, 0.6621, 0.7658], ["Lu", 0.7753, 0.6609, 0.6929], ["Ta", 0.799, 0.4691, 0.816], ["Lu", 0.4793, 0.6207, 0.8044], ["Ta", 0.3077, 0.9812, 0.8734], ["O", 0.138, 0.4917, 0.9098], ["N", 0.1664, 0.8833, 0.8444], ["O", 0.0115, 0.5083, 0.6628], ["N", 0.2856, 0.6589, 0.9575], ["O", 0.1949, 0.028, 0.7315], ["N", 0.8482, 0.1573, 0.6653], ["O", 0.3356, 0.6855, 0.662], ["Lu", 0.3665, 0.5344, 0.9339], ["O", 0.6377, 0.3124, 0.8979], ["O", 0.7011, 0.8481, 0.9634], ["N", 0.5703, 0.5346, 0.6654], ["N", 0.0686, 0.3063, 0.8592], ["O", 0.172, 0.8516, 0.6598], ["O", 0.7648, 0.8195, 0.7134], ["Lu", 0.4927, 0.313, 0.6848], ["O", 0.1216, 0.5806, 0.8452], ["O", 0.8285, 0.2994, 0.721], ["O", 0.9713, 0.8511, 0.7706], ["O", 0.079, 0.2068, 0.9145], ["Lu", 0.1628, 0.0855, 0.932], ["N", 0.3083, 0.8361, 0.8984], ["Ta", 0.0917, 0.6262, 0.9317], ["O", 0.732, 0.659, 0.9029], ["Lu", 0.1857, 0.7377, 0.8098], ["O", 0.8381, 0.6724, 0.957], ["O", 0.9855, 0.9665, 0.9602], ["O", 0.6689, 0.8763, 0.6632], ["Lu", 0.1997, 0.2282, 0.7442], ["O", 0.4803, 0.4509, 0.8382], ["Lu", 0.9066, 0.5031, 0.7382], ["Ta", 0.3875, 0.832, 0.9369], ["O", 0.1658, 0.3575, 0.9603], ["O", 0.8751, 0.2789, 0.9017], ["Lu", 0.1483, 0.0041, 0.6839], ["O", 0.7195, 0.0255, 0.7228], ["N", 0.5125, 0.7844, 0.9208], ["O", 0.4236, 0.2201, 0.7625], ["O", 0.3353, 0.1509, 0.961], ["Lu", 0.9489, 0.7442, 0.8645], ["Lu", 0.7715, 0.1702, 0.7611], ["Lu", 0.5325, 0.8724, 0.8761], ["O", 0.2525, 0.9412, 0.7825], ["Lu", 0.081, 0.9651, 0.8082], ["O", 0.5516, 0.0468, 0.7662], ["Lu", 0.7675, 0.4921, 0.9265], ["Ta", 0.2746, 0.3692, 0.8595], ["N", 0.5943, 0.7443, 0.8486], ["Ta", 0.01, 0.4429, 0.8708], ["O", 0.2859, 0.855, 0.7283], ["O", 0.862, 0.1136, 0.7975], ["O", 0.9505, 0.6508, 0.8157], ["O", 0.2595, 0.1962, 0.8494]]}, "definitions": "The barrier for holes is the channel's valence edge less the insulator's, and that for electrons is the insulator's conduction edge less the channel's. By our own rule, the glass's valence edge passes over one filled level for every 20 anions, which in oxides usually puts it 0.2 to 0.7 eV under the highest, and with nitrogen can put it further. Its conduction edge passes over up to as many empty levels that are spread over fewer than ten atoms.", "run_times": ["r²SCAN and HSE06 on the channel's crystal (4 atoms): 11 s on 16 vCPUs (Intel Xeon).", "melt, quench and vibrations of the glass with PET-MAD, 6 runs (106 atoms): 2,332 to 2,651 s each on 4 vCPUs (AMD EPYC).", "r²SCAN relaxation of the glass in the DFT code, 6 runs (106 atoms): 667 to 1,831 s each on 16 vCPUs (AMD EPYC, Intel Xeon).", "levels of the glass in the DFT code, once with HSE06 and twice with dielectric-dependent PBE0, 6 runs (106 atoms): 679 to 991 s each on 16 vCPUs (Intel Xeon).", "melt and quench of the insulator on the channel with PET-MAD, 10 runs (282 atoms): 724 to 1,543 s each on 16 vCPUs (AMD EPYC, Intel Xeon).", "r²SCAN relaxation of the stack in the DFT code, 10 runs (372 atoms): 419 to 1,287 s each on 16 vCPUs (Intel Xeon)."]}